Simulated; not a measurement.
{"formula": "K3PuI6", "space_group": "P2_1/c", "property": "orbital make-up of the electronic states", "method": {"name": "r²SCAN+U (U = 1 eV on Pu), with Löwdin's projections of the states", "program": "dft", "known_error": "We haven't tested it with a U on an f shell, and without a U another choice of orbitals often changes a share by 10 to 60% of itself, and typically moves a centre by 0.1 eV, or by 0.3 for an early metal's d and 0.7 for a metal's p."}, "notes": ["The DFT code projects the states on free atoms' orbitals, made orthogonal by Löwdin's method, and our own script averages over energy, so counts and shares are approximate.", "A shell's centre is the mean energy of the middle 80% of its filled states, over all its element's atoms, and its marks are the means around their 10% and 90% points. Its count includes its share of the bonds, so a formally empty shell has one too.", "Energies are from the valence-band top, and states are counted down to −12 eV, or −17 for K 3p, Pu 6d and I 5p. A shell may have gaps between its marks, so its centre is a mean and needn't be a level. Weight in a distant band can pull a mark far out, and the centre too.", "The U lowers the filled states of the shell that it acts on and raises the empty ones, so these figures depend on its size.", "In reality the 5f states of Pu are much changed by spin–orbit coupling and by correlation, which are left out, so their figures are only a rough guide.", "The shares of the highest filled and the lowest empty state are means over any states that are degenerate with them. Those within 0.3 eV can differ, since a flatter band nearby can outweigh that state.", "The rest of the states lies in shells that aren't named, such as most elements' outer s, or in no orbital, as between the atoms. Most metals' empty p shells aren't projected on, so their neighbours' counts and shares take in part of that weight.", "The d shell of Pu is wide enough to take in part of the neighbours' states, so its weight in the filled states can be too high.", "These states are calculated without spin–orbit coupling, which would split I 5p.", "The remaining notes are on the crystal's structure and ground state.", "With spin–orbit coupling a gap in r²SCAN+U is usually too narrow, so it needn't be nearer the real one than the gap without.", "r²SCAN+U can choose the wrong magnetic order, or give one to a crystal that really has none."], "caution": "The crystal's structure or ground state is in some doubt; see the notes after the results.", "values": {"filled_shells": {"K 3p": {"electrons_per_atom": 6.0, "centre_eV": -12.95, "lower_mark_eV": -13.0, "upper_mark_eV": -12.9}, "Pu 6d": {"electrons_per_atom": 2.0, "centre_eV": null, "lower_mark_eV": null, "upper_mark_eV": -1.3}, "Pu 5f": {"electrons_per_atom": 5.3, "centre_eV": -0.67, "lower_mark_eV": -1.6, "upper_mark_eV": -0.1}, "I 5p": {"electrons_per_atom": 5.5, "centre_eV": -1.18, "lower_mark_eV": -2.0, "upper_mark_eV": -0.4}}, "shares_within_0.3_eV_of_the_valence_band_top_percent": {"Pu 5f": 64, "I 5p": 35, "the rest": 1}, "shares_within_0.3_eV_of_the_conduction_band_bottom_percent": {"Pu 5f": 91, "I 5p": 7, "the rest": 1}, "shares_of_the_highest_filled_state_percent": {"I 5p": 61, "Pu 5f": 38, "the rest": 1}, "shares_of_the_lowest_empty_state_percent": {"Pu 5f": 92, "I 5p": 6, "the rest": 2}, "other_spins_edge_below_the_valence_band_top_eV": 0.38, "other_spins_edge_above_the_conduction_band_bottom_eV": 1.74, "top_and_bottom_have_opposite_spins": false}, "structure": {"cell": {"a": 8.213, "b": 9.113, "c": 14.587, "beta": 123.36}, "sites": [["K", "2a", 0, 0, 0], ["K", "4e", 0.2055, 0.0997, 0.7483], ["Pu", "2d", 0.5, 0, 0.5], ["I", "4e", 0.1236, 0.1731, 0.4349], ["I", "4e", 0.2718, 0.7038, 0.4274], ["I", "4e", 0.4077, 0.0508, 0.2649]], "relaxed_in": "r²SCAN+U (U = 1 eV on Pu)", "starting_structure": "a calculated one from the Alexandria database"}, "ground_state": {"method": "r²SCAN+U", "program": "dft", "energy_above_hull_meV_per_atom": 6, "magnetic_order": "ferromagnetic", "kind_of_order_is_decided_in_this_method": false}, "notes_on_the_results": {"notes": ["Part of Pu 6d lies far down, among the s bands, which pull its lower mark down to −11.3 eV, and can pull its centre too, which comes out at −3.19 eV, so neither is given as a value.", "The highest energy at which K 3p holds most of the states is −12.85 eV, and the next band begins 1.20 eV above that.", "The remaining notes are on the crystal's structure and ground state.", "The ground state's moments on plutonium are the spins alone, without the orbital moments that spin–orbit coupling brings. The real moments on plutonium, and their order, may be quite different, or they may vanish.", "The magnetic order is undecided, since the lowest states are too close to rank with confidence. The spins lie 8.2 Å or more apart and hardly couple, so they would be paramagnetic at all but the lowest temperatures.", "The gap depends on the order: in r²SCAN+U and on the same k-points, another state, with opposed spins and no net moment, has a gap that is 0.07 eV wider.", "The electrons with a U may settle in several states, and this is the lowest that a search found in this cell.", "The ground state's band edges weren't searched for again with spin–orbit coupling, so its gap with that may be too wide."]}, "run_times": {"this_property": ["r²SCAN+U single point with density of states (20 atoms, 3×3×3 k-mesh, 210-point k-mesh for the density of states, spin-polarised): 8.0 min on 16 vCPUs (Intel Xeon)."]}}